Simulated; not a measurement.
{"formula": "C4H14O6P2Sn", "space_group": "P2_1/c", "property": "electric field gradients and quadrupole couplings", "method": {"name": "r²SCAN+rVV10", "program": "dft", "known_error": "In our tests on 74 crystals, 83 quadrupole couplings of various elements lay typically 10% from the measured ones, and within 25% four times in five, though small ones can be far off."}, "notes": ["The gradients are for atoms at rest. Vzz is the tensor's principal value of largest size. A coupling is the size of eQVzz/h, for the isotope's tabulated quadrupole moment Q (Stone, IAEA, INDC(NDS)-0833, 2021). A site's number counts its element's sites in the structure's order.", "Spin–orbit coupling is left out, which can move the gradients at and beside Sn. In our tests it moved some heavy elements' by next to nothing, and Bi's in Bi₂Se₃ by over half.", "Our tests had no ²H. Where water or a CH₃, NH₃ or NH₄ group turns, a measured coupling is an average, and can be far smaller.", "The remaining notes are on the crystal's structure and ground state.", "The gap in r²SCAN+rVV10 is typically 20 to 30% too narrow, by our tests."], "structure": {"cell": {"a": 5.157, "b": 16.126, "c": 7.79, "beta": 127.22}, "sites": [["Sn", "2a", 0, 0, 0], ["H", "4e", 0.1258, 0.209, 0.7978], ["H", "4e", 0.1425, 0.6065, 0.0237], ["H", "4e", 0.2829, 0.1904, 0.3112], ["H", "4e", 0.2486, 0.2243, 0.5151], ["H", "4e", 0.255, 0.6489, 0.6775], ["H", "4e", 0.4393, 0.5708, 0.883], ["H", "4e", 0.4399, 0.0823, 0.7866], ["C", "4e", 0.1389, 0.2266, 0.3439], ["C", "4e", 0.3565, 0.5866, 0.7211], ["P", "4e", 0.2527, 0.6046, 0.2384], ["O", "4e", 0.0454, 0.5416, 0.2479], ["O", "4e", 0.1914, 0.6959, 0.2835], ["O", "4e", 0.3831, 0.0942, 0.1109]], "relaxed_in": "r²SCAN+rVV10", "starting_structure": "a measured one from the Crystallography Open Database"}, "values": {"sites": {"Sn": {"Vzz_1e21_V_per_m2": -58.0, "asymmetry": 0.03}, "H1": {"Vzz_1e21_V_per_m2": 2.8, "asymmetry": 0.09, "isotope": "2H", "quadrupole_coupling_size_MHz": 0.193, "highest_NQR_line_MHz": 0.149}, "H2": {"Vzz_1e21_V_per_m2": 1.68, "asymmetry": 0.02, "isotope": "2H", "quadrupole_coupling_size_MHz": 0.116, "highest_NQR_line_MHz": 0.088}, "H3": {"Vzz_1e21_V_per_m2": 2.71, "asymmetry": 0.08, "isotope": "2H", "quadrupole_coupling_size_MHz": 0.187, "highest_NQR_line_MHz": 0.144}, "H4": {"Vzz_1e21_V_per_m2": 2.74, "asymmetry": 0.09, "isotope": "2H", "quadrupole_coupling_size_MHz": 0.19, "highest_NQR_line_MHz": 0.146}, "H5": {"Vzz_1e21_V_per_m2": 2.9, "asymmetry": 0.02, "isotope": "2H", "quadrupole_coupling_size_MHz": 0.201, "highest_NQR_line_MHz": 0.152}, "H6": {"Vzz_1e21_V_per_m2": 2.88, "asymmetry": 0.02, "isotope": "2H", "quadrupole_coupling_size_MHz": 0.199, "highest_NQR_line_MHz": 0.15}, "H7": {"Vzz_1e21_V_per_m2": 2.84, "asymmetry": 0.01, "isotope": "2H", "quadrupole_coupling_size_MHz": 0.196, "highest_NQR_line_MHz": 0.148}, "C1": {"Vzz_1e21_V_per_m2": 5.14, "asymmetry": 0.04}, "C2": {"Vzz_1e21_V_per_m2": 0.51, "asymmetry": 0.06}, "P": {"Vzz_1e21_V_per_m2": 4.17, "asymmetry": 0.23}, "O1": {"Vzz_1e21_V_per_m2": 8.38, "asymmetry": 0.17, "Vzz_axis": "towards a neighbouring P", "isotope": "17O", "quadrupole_coupling_size_MHz": 5.19, "highest_NQR_line_MHz": 1.55}, "O2": {"Vzz_1e21_V_per_m2": 15.4, "asymmetry": 0.66, "Vzz_axis": "at 20° to its shortest bond (to C)", "isotope": "17O", "quadrupole_coupling_size_MHz": 9.51, "highest_NQR_line_MHz": 2.66}, "O3": {"Vzz_1e21_V_per_m2": 9.15, "asymmetry": 0.09, "Vzz_axis": "towards a neighbouring P", "isotope": "17O", "quadrupole_coupling_size_MHz": 5.66, "highest_NQR_line_MHz": 1.7}}}, "ground_state": {"method": "r²SCAN+rVV10", "program": "dft", "energy_above_hull_meV_per_atom": 133, "magnetic_order": "none"}, "notes_on_the_results": {"notes": ["By Löwdin's projections, O1's p orbital along the axis of Vzz holds 1.54 electrons, and the two across it 1.78 each on average; O2's p orbital along the axis of Vzz holds 1.35 electrons, and the two across it 1.78 each on average; O3's p orbital along the axis of Vzz holds 1.53 electrons, and the two across it 1.79 each on average. These counts move charge from anions to cations, so they compare only between sites with like neighbours, and to about 0.03 electron. In our tests such counts followed large changes of a gradient, but not always those of about 10%.", "The remaining notes are on the crystal's structure and ground state.", "Its volume ends 7% smaller than in the measured structure from which it began. The calculation leaves out thermal and zero-point expansion."]}, "run_times": {"this_property": ["r²SCAN+rVV10 single point with electric field gradients (54 atoms, 80 k-points): 20 s on 16 vCPUs (AMD EPYC).", "r²SCAN+rVV10 single point (54 atoms, 80 k-points): 33 s on 16 vCPUs (AMD EPYC).", "Together these used 14 vCPU-minutes."]}}